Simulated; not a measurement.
{"formula": "CaO2", "space_group": "C2/c", "property": "surface energy and band edges", "of": {"face": "(1 1 0)", "termination": "CaO, with 2 O at 1.03 Å beneath it as cut"}, "method": {"name": "r²SCAN on a slab, with HSE06 for the band edges that are marked so", "program": "dft", "known_error": "In our tests on ten faces, ionisation energies were on average 0.4 eV off in HSE06 and 0.8 in r²SCAN, and up to 1.1 and 1.7 too low (MgO), and seven faces' affinities 0.3 and 0.4 eV off on average, and up to 0.9 and 1.2; the surface energy is untested."}, "notes": ["The band edges given are the crystal's own.", "Broken O–O bonds may be left dangling, and a face that rebonds can have a far lower energy and other band edges.", "The surface stress is rough: in our test on one face of a metal, it went from 0.8 to 1.9 N/m with the mesh and the thickness.", "The cut breaks 25.1 Ca–O (2.39 to 2.40 Å) and 4.2 O–O (1.49 Å) bonds per nm², for the two new faces together.", "The slab is bare and stoichiometric. A learned potential (PET-OMat) chose its cut and starting positions, from which r²SCAN relaxed it, with its middle held. A reconstruction may have been missed.", "The remaining notes are on the crystal's structure and ground state.", "The gap in r²SCAN is typically 20 to 30% too narrow, by our tests."], "caution": "Some of these results are doubtful; see the notes after them.", "structure": {"cell": {"a": 7.085, "b": 3.557, "c": 6.691, "beta": 118.87}, "sites": [["Ca", "4e", 0, 0.1578, 0.25], ["O", "8f", 0.1662, 0.3433, 0.0197]], "relaxed_in": "r²SCAN", "starting_structure": "a calculated one from the Open Quantum Materials Database", "slab": {"atoms": 42, "thickness_A": 21.6, "surface_cell": {"a": 3.96, "b": 6.13, "gamma": 100.1}}}, "values": {"surface_energy_J_per_m2": 1.52, "ionisation_energy_eV": 4.87, "electron_affinity_eV": 1.16, "ionisation_energy_hse06_eV": 5.3, "electron_affinity_hse06_eV": 0.0, "work_function_eV": 4.65, "gap_at_face_eV": 0.0, "tensile_surface_stress_averaged_over_directions_N_per_m": 0.6, "outer_atoms_move_out_from_slab_middle_A": {"O": 0.03, "Ca": -0.07}}, "ground_state": {"method": "r²SCAN", "program": "dft", "energy_above_hull_meV_per_atom": 0, "magnetic_order": "none"}, "notes_on_the_results": {"notes": ["The face has states of its own at the Fermi level. Moments or a larger reconstruction could open a gap and lower the energy.", "HSE06 was run on a mesh that is coarse for a slab with no gap, so its band edges are less sure."]}, "run_times": {"this_property": ["The learned potential PET-OMat, first guess at the structure, which DFT may not use (6 atoms): 6 s on 4 vCPUs (AMD EPYC).", "The learned potential PET-OMat, screening and relaxations of candidate slabs, 3 runs (at most 128 atoms): from 48 s (1 face) to 2.3 min (14 faces) on 16 vCPUs (AMD EPYC), summing to 3.9 min.", "r²SCAN relaxation in a fixed cell, 7 runs (cell with vacuum): from 11 s (30 atoms, 15 k-points, 3 steps) to 57 s (42 atoms, 60 k-points, 3 steps) on 16 vCPUs (AMD EPYC), summing to 2.8 min.", "r²SCAN single point, 5 runs: from 7 s (6 atoms, 162 k-points) to 26 s (30 atoms, 18 k-points, cell with vacuum) on 4 vCPUs (AMD EPYC), summing to 77 s.", "r²SCAN single point, 7 runs: from 13 s (30 atoms, 18 k-points, cell with vacuum) to 87 s (42 atoms, 126 k-points, cell with vacuum) on 16 vCPUs (AMD EPYC), summing to 3.6 min.", "r²SCAN single point with band energies, 2 runs (18 k-points, cell with vacuum): 31 s (42 atoms, bands at 28 k-points) and 56 s (48 atoms, bands at 35 k-points) on 16 vCPUs (AMD EPYC).", "r²SCAN single point with band energies, 2 runs (6 atoms, bands at 1 k-point): 5 s (81 k-points) and 5 s (108 k-points) on 4 vCPUs (AMD EPYC).", "HSE06 single point with band energies (6 atoms, 81 k-points, bands at 5 k-points): 8 s on 16 vCPUs (AMD EPYC).", "HSE06 single point, 3 runs (30 atoms, cell with vacuum): from 29 s (8 k-points) to 2.4 min (24 k-points) on 16 vCPUs (AMD EPYC), summing to 3.6 min.", "Together these used 4.2 vCPU-hours.", "These runs were for 3 cuts of its faces together."]}}